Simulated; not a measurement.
{"formula": "LaInSn2", "space_group": "P4/mmm", "property": "relaxed structure and formation energy", "method": {"name": "r²SCAN", "program": "dft", "known_error": "On alloys and other crystals with few anions or none in our tests, it missed measured formation enthalpies by 0.05 eV per atom and volumes by 1.5% on average. Its competing phases and elements may have used one too. Put on one zero, their energies agreed within 0.13 meV per atom in nine of ten, but about one magnetic run in fifty ended in another state."}, "notes": ["A learned potential took the relaxation's first steps, and DFT finished it. No distortion of lower symmetry was looked for, except any that an order of spins or orbitals brings, so the crystal may be unstable against one.", "The values with spin–orbit coupling rest on a further run, with no atom moved. All the others leave it out.", "The hull is built from a list of measured and predicted phases of these elements, in the same method. Most of those were relaxed by a learned potential and then loosely by DFT, which in a few left the potential's cell as it was.", "The states at the Fermi level are averaged over about 0.1 eV.", "The formation energy is relative to double hcp La, tetragonal In and grey Sn.", "Our list of phases has no other structure of this formula, so none was compared.", "r²SCAN puts grey tin, the reference for Sn, about 0.1 eV per atom too far below white tin, the metal (against the real difference in Mehl et al., arXiv:2010.07168). So a metal's formation energy can be about 0.1 eV too high for each Sn atom, as our fit to measured intermetallics also finds, with a wide scatter. That changes its energy above the hull only where elemental Sn is a competing phase."], "structure": {"cell": {"a": 4.807, "c": 4.751}, "sites": [["La", "1a", 0, 0, 0], ["In", "1c", 0.5, 0.5, 0], ["Sn", "2e", 0, 0.5, 0.5]], "relaxed_in": "r²SCAN", "before_relaxation": {"source": "a calculated one from the Open Quantum Materials Database", "space_group": "P4/mmm", "cell": {"a": 4.786, "c": 4.787}, "sites": [["La", "1a", 0, 0, 0], ["In", "1c", 0.5, 0.5, 0], ["Sn", "2e", 0, 0.5, 0.5]]}}, "values": {"formation_energy_eV_per_atom": -0.595, "energy_above_hull_meV_per_atom": 0, "cohesive_energy_eV_per_atom": 3.81, "band_gap_eV": 0.0, "states_at_fermi_level_per_eV_per_atom": 0.46, "unenhanced_sommerfeld_coefficient_mJ_per_K2_per_mol_of_atoms": 1.08, "density_g_per_cm3": 7.43, "volume_Å3_per_atom": 27.45, "magnetic_order": "none", "formation_energy_with_spin_orbit_eV_per_atom": -0.596, "band_gap_with_spin_orbit_eV": 0.0, "states_at_fermi_level_with_spin_orbit_per_eV_per_atom": 0.45, "dimensions_of_bonding": 3, "is_polar": false, "nearest_neighbours_Å": {"In–Sn": 3.38, "La–Sn": 3.38}, "neighbours": {"La": "8 Sn at 3.38 Å and 4 In at 3.40 Å [cuboctahedron]", "In": "8 Sn at 3.38 Å and 4 La at 3.40 Å", "Sn": "4 La at 3.38 Å, 4 In at 3.38 Å and 4 Sn at 3.40 Å [cuboctahedron]"}, "lowest_mixture_of_other_formulas": [{"formula": "La2InSn5", "space_group": "Pbam", "share_of_atoms": 0.5, "formation_energy_eV_per_atom": -0.582, "structure_is_by_analogy": true}, {"formula": "La2In3Sn3", "space_group": "Pmmm", "share_of_atoms": 0.5, "formation_energy_eV_per_atom": -0.598, "structure_is_from": "the Materials Project"}], "energy_above_that_mixture_meV_per_atom": -4}, "notes_on_the_results": {"notes": ["The relaxed crystal is itself among the listed phases, one from OQMD.", "No lower state came from starting with parallel or opposed spins."]}, "run_times": {"relaxation_and_ground_state": ["The learned potential PET-MAD, first guess at the structure, which DFT may not use (4 atoms): 8 s on 4 vCPUs (AMD EPYC).", "r²SCAN single point, 8 runs: from 7 s (4 atoms, 5×5×5 k-mesh, spin-polarised) to 15 s (8 atoms, 144 k-points, spin-polarised, light settings) on 4 vCPUs (AMD EPYC), summing to 82 s.", "r²SCAN relaxation (4 atoms, 360 k-points, 5 steps): 12 s on 4 vCPUs (AMD EPYC).", "r²SCAN relaxation (4 atoms, 1,936 k-points, 6 steps): 14 s on 16 vCPUs (AMD EPYC).", "r²SCAN single point with band energies (4 atoms, 392 k-points, bands at 193 k-points): 11 s on 4 vCPUs (AMD EPYC).", "r²SCAN single point with density of states (4 atoms, 1,372 k-points): 15 s on 4 vCPUs (AMD EPYC).", "r²SCAN+SOC single point with density of states (4 atoms, 1,372 k-points): 11 s on 16 vCPUs (AMD EPYC).", "Together these used 15 vCPU-minutes."]}}